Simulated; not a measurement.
{"formula": "NbAu2", "space_group": "P6/mmm", "property": "Bader charges", "method": {"name": "r²SCAN, with Bader's analysis of the density", "program": "our DFT code", "known_error": "In our tests on over 100 crystals, our DFT code's and VASP's mean charges of an element differed by 0.01 e in the median, and by about 0.3 e at most, in perchlorates, where our DFT code's match a calculation with all the electrons."}, "notes": ["A Bader charge is not an oxidation state: in a salt it's usually smaller, and in an alloy it also counts how the atoms share the space.", "Our own script averages the atoms' charges, and gives any maximum of the density on a bond between two like atoms of a non-metal or metalloid to those atoms.", "Electrons between the atoms, as in an electride, count as an atom's unless the density has a maximum there.", "The values leave out spin–orbit coupling."], "caution": "The crystal's structure or ground state is in some doubt; see the notes after the results.", "values": {"mean_charges_e": {"Nb": 1.21, "Au": -0.61}, "mean_basin_volumes_Å3": {"Nb": 14.3, "Au": 18.7}}, "structure": {"cell": {"a": 4.662, "c": 2.743}, "sites": [["Nb", "1a", 0, 0, 0], ["Au", "2d", "1/3", "2/3", 0.5]], "relaxed_in": "r²SCAN", "starting_structure": "a measured one from the Crystallography Open Database"}, "ground_state": {"method": "r²SCAN", "program": "our DFT code", "energy_above_hull_meV_per_atom": 0, "magnetic_order": "none"}, "notes_on_the_results": {"notes": ["The remaining notes are on the crystal's structure and ground state.", "Learned potentials relaxed some other structures of this formula and put them higher, and DFT didn't calculate them, so one may still be lower."]}, "run_times": {"this_property": ["Our DFT code, r²SCAN single point with Bader charges (3 atoms, 4,704 k-points): 12 s on 4 vCPUs (AMD EPYC)."]}}